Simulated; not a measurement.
{"formula": "TlSrLaCuO5", "space_group": "P4mm", "property": "effective masses", "method": {"name": "r²SCAN without spin–orbit coupling or phonons, as the bare bands' conductivity masses, averaged over each edge's carriers at 300 K", "program": "The DFT code and BoltzTraP2 26.3.1", "known_error": "We have no test on magnets, whose masses depend strongly on the functional."}, "notes": ["A carrier's mass is the harmonic mean over directions.", "The distance to the next band is the least at one k-point, among the states within 0.1 eV of the edge.", "Spin–orbit coupling on its heavy atoms can change the masses markedly.", "The moments are held in their order, which a real crystal may have lost at 300 K. Another order, even of nearly the same energy, can halve or double a heavy mass.", "Values are capped at 50 mₑ. A heavier mass is only rough, and the interpolation's noise can make it far too light.", "The remaining notes are on the crystal's structure and ground state.", "r²SCAN binds monovalent Cu in oxides too weakly against divalent Cu and the metal, by about 0.1 eV for each Cu atom in our test against measurement. So it makes Cu₂O unstable against CuO and Cu, though the real one is stable.", "r²SCAN can choose the wrong magnetic order, or give one to a crystal that really has none."], "caution": "Some of these results are doubtful; see the notes after them.", "values": {"electron_mass_mₑ": 1.4, "electron_masses_by_direction_mₑ": {"in the ab plane": 0.98, "along c": 25}, "electron_density_of_states_mass_mₑ": 2.9, "effective_density_of_conduction_states_at_300_K_per_cm3": 1.2e+20, "distance_to_the_next_conduction_band_of_its_spin_eV": 0.33, "hole_mass_mₑ": 0.57, "hole_masses_by_direction_mₑ": {"in the ab plane": 0.38, "along c": "over 50"}, "hole_density_of_states_mass_mₑ": 2.5, "effective_density_of_valence_states_at_300_K_per_cm3": 9.8e+19, "distance_to_the_next_valence_band_of_its_spin_eV": 0.83}, "structure": {"cell": {"a": 3.777, "c": 8.826}, "sites": [["Tl", "1a", 0, 0, 0], ["Sr", "1b", 0.5, 0.5, 0.2873], ["La", "1b", 0.5, 0.5, 0.6986], ["Cu", "1a", 0, 0, 0.4928], ["O", "1a", 0, 0, 0.2329], ["O", "1a", 0, 0, 0.7651], ["O", "1b", 0.5, 0.5, 0.9835], ["O", "2c", 0.5, 0, 0.5096]], "relaxed_in": "r²SCAN", "starting_structure": "a calculated one from the Materials Project"}, "ground_state": {"method": "r²SCAN", "program": "dft", "energy_above_hull_meV_per_atom": 3, "magnetic_order": "antiferromagnetic"}, "notes_on_the_results": {"notes": ["Holes: 0.38 mₑ in the ab plane and 2000 along c, with a harmonic mean of 0.57. Their density-of-states mass, with all bands and valleys, is 2.48 mₑ. At the edge's own wavevector, the next band of its spin lies 0.92 eV lower. Among the states within 0.1 eV of the edge, that vertical distance falls to about 0.83 eV.", "The gap of these bands, 0.63 eV, is well under HSE06's, 1.71, but HSE06 can overstate the gaps of such compounds, so either may be the nearer.", "The magnetic cell is twice as large as the crystal's primitive cell. That folds the bands, so the next band can be the same one, brought from another wavevector.", "The remaining notes are on the crystal's structure and ground state.", "Without a U, the gap in r²SCAN of a compound with moments on an open d shell can be several times too narrow."]}, "run_times": {"this_property": ["r²SCAN single point with band energies, 6 runs (18 atoms, 147 k-points, spin-polarised): from 27 s (bands at 30 k-points) to 2.8 min (bands at 320 k-points) on 16 vCPUs, summing to 9.1 min.", "r²SCAN single point with band energies (18 atoms, 147 k-points, bands at 1 k-point, spin-polarised): 83 s on 4 vCPUs (Intel Xeon).", "BoltzTraP2, band interpolation and Boltzmann transport (18 atoms, 6 bands, 622 irreducible k-points): 14 s on 4 vCPUs (AMD EPYC).", "Together these used 2.5 vCPU-hours."]}}